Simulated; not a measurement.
{"formula": "K2SO4", "space_group": "Pnma", "property": "the optical frequencies, with the atoms that move in each", "method": {"name": "lattice dynamics at Γ, starting from the crystal as relaxed in HSEsol", "program": "our DFT code", "run_in": "HSEsol", "as_run": ["Our DFT code calculated the vibrations at Γ by perturbation theory in HSEsol, for the relaxed crystal. The force constants come from a coarser k-mesh than usual, and are corrected by the change that r²SCAN shows between the two."], "in_general": "The harmonic frequencies at the zone centre of the primitive cell are calculated in the ground state's own method and magnetic order, for a metal or an insulator. They leave out the longitudinal shift, anharmonicity and the rest of the zone, so they can't show that a crystal is stable. Against 15 or more crystals' measurements, r²SCAN's and HSE06's highest frequency was typically 2 or 3% off, more if soft. Our DFT code gives the force constants, or VASP the forces on displaced atoms, from which our own scripts take them. The scripts impose the crystal's symmetry and the acoustic sum rule, and find the modes."}, "notes": ["Our DFT code calculated the vibrations at Γ by perturbation theory in HSEsol, for the relaxed crystal. The force constants come from a coarser k-mesh than usual, and are corrected by the change that r²SCAN shows between the two."], "structure": {"cell": {"a": 7.408, "b": 5.716, "c": 10.008}, "sites": [["K", "4c", 0.0099, 0.25, 0.2027], ["K", "4c", 0.3282, 0.25, 0.912], ["S", "4c", 0.2688, 0.25, 0.5795], ["O", "4c", 0.2019, 0.25, 0.4404], ["O", "4c", 0.4666, 0.25, 0.5818], ["O", "8d", 0.2, 0.0395, 0.6477]], "relaxed_in": "HSEsol", "starting_structure": "a measured one from the Crystallography Open Database"}, "values": {"lowest_optical_vibration_at_Γ_in_cm⁻¹": 30, "highest_vibration_at_Γ_without_the_longitudinal_shift_in_cm⁻¹": 1209}, "notes_on_the_results": {"notes": ["Optical vibrations at Γ in cm⁻¹, each with the element that has the largest share of its kinetic energy: 30 (66% O), 43 (57% O), 63 (57% O), 66 (41% K), 71 (51% O), 72 (85% O), 83 (54% K), 83 (83% O), 83 (53% O), 92 (53% O), 94 (68% K), 96 (41% O), 97 (89% O), 98 (47% O), 100 (53% O), 104 (48% K), 106 (90% K), 106 (87% K), 107 (57% O), 112 (53% K), 115 (79% O), 116 (50% K), 116 (46% O), 119 (74% K), 120 (69% K), 121 (66% K), 123 (59% O), 128 (74% K), 130 (72% K), 133 (64% K), 134 (78% O), 135 (47% O), 136 (60% K), 140 (54% O), 141 (43% O), 143 (58% K), 151 (69% K), 152 (46% K), 154 (65% K), 156 (73% K), 163 (64% K), 169 (74% K), 172 (53% K), 182 (83% K), 183 (89% K), 447 (100% O), 449 (100% O), 450 (100% O), 450 (100% O), 453 (100% O), 456 (100% O), 457 (100% O), 457 (100% O), 617 (76% O), 620 (77% O), 620 (76% O), 620 (76% O), 622 (76% O), 622 (78% O), 624 (77% O), 625 (77% O), 627 (77% O), 628 (80% O), 632 (78% O), 639 (80% O), 1022 (100% O), 1022 (100% O), 1022 (100% O), 1023 (100% O), 1131 (55% O), 1142 (55% O), 1143 (56% O), 1145 (55% O), 1146 (55% O), 1149 (55% O), 1149 (55% O), 1166 (56% O), 1187 (56% O), 1188 (55% O), 1206 (55% O), 1209 (55% O). In a polar crystal these are the transverse frequencies.", "Each element's frequency in cm⁻¹, if one of its atoms moved in every primitive cell, all in step, with the other atoms held, as a root mean square over sites and directions: K 127, S 834 and O 624. The root mean square of all the frequencies at Γ, with the three acoustic ones as zero, is 571 cm⁻¹."]}, "run_times": {"this_calculation": ["Our DFT code, HSEsol DFPT Γ-point phonons with their ground state (28 atoms, 12 k-points): 24 min on 32 vCPUs (Intel Xeon).", "Our DFT code, r²SCAN DFPT Γ-point phonons with their ground state, 2 runs (28 atoms): 4.7 min (12 k-points) and 8.6 min (24 k-points) on 16 vCPUs.", "Together these used 16 vCPU-hours."]}}